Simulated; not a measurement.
{"formula": "TlCdBr3", "space_group": "Pnma", "property": "infrared spectrum", "method": {"name": "r²SCAN+rVV10, from the harmonic vibrations at Γ and the Born charges, with the response to a field in r²SCAN", "program": "dft", "known_error": "In our tests of r²SCAN on 200 measured infrared and Raman lines of 41 crystals, half of the frequencies were within 1.6% and nine in ten within 7%, soft ones worst, but no intensity was compared with a measurement."}, "notes": ["By symmetry, the optical modes are 10Ag + 5B1g + 10B2g + 5B3g, seen in Raman spectra alone; 9B1u + 4B2u + 9B3u, seen in infrared spectra alone; and 5Au, seen in neither.", "Only a few kinds of bond are examined in naming a mode's motion, so it may also stretch others.", "The lines are at their harmonic, transverse frequencies. Stability away from Γ wasn't calculated. Intensities are areas, averaged over directions and for a mole of the formula as it's written. A relative one has the largest as 100, and is null where symmetry forbids the line. Brackets give the direction of the field that is absorbed. Only the main shares of the kinetic energy are given.", "The values leave out spin–orbit coupling.", "The remaining notes are on the crystal's structure and ground state.", "Without spin–orbit coupling, the gap in r²SCAN+rVV10 of a halide of Tl or Pb is typically about 10% too narrow.", "With spin–orbit coupling a gap in r²SCAN+rVV10 is usually too narrow, so it needn't be nearer the real one than the gap without."], "values": {"infrared_active_lines": 22, "strongest_line_cm-1": 117, "its_intensity_km_per_mol": 105, "total_intensity_km_per_mol": 496, "highest_polar_longitudinal_frequency_cm-1": 177, "lines": [{"frequency_cm-1": 21, "symmetry": "Ag", "relative_intensity": null, "raman_active": true, "kinetic_energy": "Tl 85%"}, {"frequency_cm-1": 25, "symmetry": "B1g", "relative_intensity": null, "raman_active": true, "kinetic_energy": "Tl 88%"}, {"frequency_cm-1": 26, "symmetry": "Au", "relative_intensity": null, "raman_active": false, "kinetic_energy": "Br 37%, Cd 34%, Tl 28%"}, {"frequency_cm-1": 27, "symmetry": "B1u (∥ c)", "relative_intensity": 0, "raman_active": false, "kinetic_energy": "Br 49%, Cd 35%, Tl 16%"}, {"frequency_cm-1": 33, "symmetry": "Ag", "relative_intensity": null, "raman_active": true, "kinetic_energy": "Tl 56%, Cd 24%, Br 20%"}, {"frequency_cm-1": 33, "symmetry": "B3u (∥ a)", "relative_intensity": 11, "raman_active": false, "kinetic_energy": "Tl 64%, Br 22%"}, {"frequency_cm-1": 33, "symmetry": "B3g", "relative_intensity": null, "raman_active": true, "kinetic_energy": "Tl 98%"}, {"frequency_cm-1": 35, "symmetry": "B2u (∥ b)", "relative_intensity": 5, "raman_active": false, "kinetic_energy": "Tl 54%, Cd 23%, Br 23%"}, {"frequency_cm-1": 36, "symmetry": "Au", "relative_intensity": null, "raman_active": false, "kinetic_energy": "Tl 71%"}, {"frequency_cm-1": 36, "symmetry": "B2g", "relative_intensity": null, "raman_active": true, "kinetic_energy": "Tl 55%, Cd 23%, Br 22%"}, {"frequency_cm-1": 39, "symmetry": "B3u (∥ a)", "relative_intensity": 4, "raman_active": false, "kinetic_energy": "Tl 77%, Br 22%"}, {"frequency_cm-1": 46, "symmetry": "B1u (∥ c)", "relative_intensity": 6, "raman_active": false, "kinetic_energy": "Tl 51%, Br 37%"}, {"frequency_cm-1": 48, "symmetry": "B2g", "relative_intensity": null, "raman_active": true, "kinetic_energy": "Br 41%, Tl 39%, Cd 20%"}, {"frequency_cm-1": 49, "symmetry": "B3u (∥ a)", "relative_intensity": 4, "raman_active": false, "kinetic_energy": "Br 56%, Cd 42%"}, {"frequency_cm-1": 50, "symmetry": "B1g", "relative_intensity": null, "raman_active": true, "kinetic_energy": "Cd 63%, Br 37%"}, {"frequency_cm-1": 51, "symmetry": "B3g", "relative_intensity": null, "raman_active": true, "kinetic_energy": "Cd 66%, Br 32%"}, {"frequency_cm-1": 51, "symmetry": "B1u (∥ c)", "relative_intensity": 25, "raman_active": false, "kinetic_energy": "Tl 79%, Br 20%"}, {"frequency_cm-1": 51, "symmetry": "B2g", "relative_intensity": null, "raman_active": true, "kinetic_energy": "Tl 87%"}, {"frequency_cm-1": 52, "symmetry": "Ag", "relative_intensity": null, "raman_active": true, "kinetic_energy": "Br 48%, Tl 40%"}, {"frequency_cm-1": 64, "symmetry": "Ag", "relative_intensity": null, "raman_active": true, "kinetic_energy": "Br 63%, Cd 31%"}, {"frequency_cm-1": 67, "symmetry": "B3u (∥ a)", "relative_intensity": 51, "raman_active": false, "kinetic_energy": "Br 87%"}, {"frequency_cm-1": 67, "symmetry": "B1g", "relative_intensity": null, "raman_active": true, "kinetic_energy": "Br 83%"}, {"frequency_cm-1": 67, "symmetry": "B2u (∥ b)", "relative_intensity": 60, "raman_active": false, "kinetic_energy": "Br 81%"}, {"frequency_cm-1": 70, "symmetry": "B1u (∥ c)", "relative_intensity": 22, "raman_active": false, "kinetic_energy": "Br 81%"}, {"frequency_cm-1": 72, "symmetry": "Au", "relative_intensity": null, "raman_active": false, "kinetic_energy": "Br 98%"}, {"frequency_cm-1": 72, "symmetry": "B2g", "relative_intensity": null, "raman_active": true, "kinetic_energy": "Br 74%, Cd 22%"}, {"frequency_cm-1": 72, "symmetry": "B3g", "relative_intensity": null, "raman_active": true, "kinetic_energy": "Br 99%"}, {"frequency_cm-1": 75, "symmetry": "Ag", "relative_intensity": null, "raman_active": true, "kinetic_energy": "Br 65%, Cd 28%"}, {"frequency_cm-1": 75, "symmetry": "B2g", "relative_intensity": null, "raman_active": true, "kinetic_energy": "Br 65%, Cd 30%"}, {"frequency_cm-1": 78, "symmetry": "Ag", "relative_intensity": null, "raman_active": true, "kinetic_energy": "Br 87%"}, {"frequency_cm-1": 82, "symmetry": "B2u (∥ b)", "relative_intensity": 0, "raman_active": false, "kinetic_energy": "Br 97%", "motion": "stretches Cd–Br"}, {"frequency_cm-1": 82, "symmetry": "Au", "relative_intensity": null, "raman_active": false, "kinetic_energy": "Br 95%", "motion": "stretches Cd–Br"}, {"frequency_cm-1": 84, "symmetry": "B3u (∥ a)", "relative_intensity": 19, "raman_active": false, "kinetic_energy": "Br 76%, Cd 17%"}, {"frequency_cm-1": 85, "symmetry": "B3g", "relative_intensity": null, "raman_active": true, "kinetic_energy": "Br 99%", "motion": "stretches Cd–Br"}, {"frequency_cm-1": 86, "symmetry": "B1g", "relative_intensity": null, "raman_active": true, "kinetic_energy": "Br 100%", "motion": "stretches Cd–Br"}, {"frequency_cm-1": 91, "symmetry": "B1u (∥ c)", "relative_intensity": 0, "raman_active": false, "kinetic_energy": "Br 77%, Cd 21%"}, {"frequency_cm-1": 95, "symmetry": "B2g", "relative_intensity": null, "raman_active": true, "kinetic_energy": "Br 86%"}, {"frequency_cm-1": 100, "symmetry": "B3u (∥ a)", "relative_intensity": 3, "raman_active": false, "kinetic_energy": "Br 96%", "motion": "stretches Cd–Br"}, {"frequency_cm-1": 107, "symmetry": "Ag", "relative_intensity": null, "raman_active": true, "kinetic_energy": "Br 90%"}, {"frequency_cm-1": 115, "symmetry": "B1u (∥ c)", "relative_intensity": 3, "raman_active": false, "kinetic_energy": "Br 96%"}, {"frequency_cm-1": 117, "symmetry": "Au", "relative_intensity": null, "raman_active": false, "kinetic_energy": "Br 55%, Cd 45%", "motion": "stretches Cd–Br"}, {"frequency_cm-1": 117, "symmetry": "B2u (∥ b)", "relative_intensity": 100, "raman_active": false, "kinetic_energy": "Br 56%, Cd 44%", "motion": "stretches Cd–Br"}, {"frequency_cm-1": 117, "symmetry": "B2g", "relative_intensity": null, "raman_active": true, "kinetic_energy": "Br 93%"}, {"frequency_cm-1": 130, "symmetry": "B3u (∥ a)", "relative_intensity": 60, "raman_active": false, "kinetic_energy": "Br 55%, Cd 45%", "motion": "stretches Cd–Br"}, {"frequency_cm-1": 131, "symmetry": "B1g", "relative_intensity": null, "raman_active": true, "kinetic_energy": "Br 68%, Cd 32%", "motion": "stretches Cd–Br"}, {"frequency_cm-1": 131, "symmetry": "B3g", "relative_intensity": null, "raman_active": true, "kinetic_energy": "Br 68%, Cd 31%", "motion": "stretches Cd–Br"}, {"frequency_cm-1": 137, "symmetry": "B1u (∥ c)", "relative_intensity": 16, "raman_active": false, "kinetic_energy": "Cd 52%, Br 47%", "motion": "stretches Cd–Br"}, {"frequency_cm-1": 140, "symmetry": "B2g", "relative_intensity": null, "raman_active": true, "kinetic_energy": "Br 82%, Cd 16%", "motion": "stretches Cd–Br"}, {"frequency_cm-1": 141, "symmetry": "Ag", "relative_intensity": null, "raman_active": true, "kinetic_energy": "Br 75%, Cd 25%", "motion": "stretches Cd–Br"}, {"frequency_cm-1": 141, "symmetry": "B1u (∥ c)", "relative_intensity": 28, "raman_active": false, "kinetic_energy": "Br 87%", "motion": "stretches Cd–Br"}, {"frequency_cm-1": 147, "symmetry": "B3u (∥ a)", "relative_intensity": 4, "raman_active": false, "kinetic_energy": "Br 96%", "motion": "stretches Cd–Br"}, {"frequency_cm-1": 149, "symmetry": "B2g", "relative_intensity": null, "raman_active": true, "kinetic_energy": "Br 72%, Cd 28%", "motion": "stretches Cd–Br"}, {"frequency_cm-1": 149, "symmetry": "Ag", "relative_intensity": null, "raman_active": true, "kinetic_energy": "Br 75%, Cd 25%", "motion": "stretches Cd–Br"}, {"frequency_cm-1": 155, "symmetry": "B1u (∥ c)", "relative_intensity": 48, "raman_active": false, "kinetic_energy": "Br 63%, Cd 36%", "motion": "stretches Cd–Br"}, {"frequency_cm-1": 165, "symmetry": "Ag", "relative_intensity": null, "raman_active": true, "kinetic_energy": "Br 63%, Cd 37%", "motion": "stretches Cd–Br"}, {"frequency_cm-1": 172, "symmetry": "B2g", "relative_intensity": null, "raman_active": true, "kinetic_energy": "Br 58%, Cd 41%", "motion": "stretches Cd–Br"}, {"frequency_cm-1": 174, "symmetry": "B3u (∥ a)", "relative_intensity": 0, "raman_active": false, "kinetic_energy": "Cd 52%, Br 48%", "motion": "stretches Cd–Br"}]}, "structure": {"cell": {"a": 9.331, "b": 4.115, "c": 15.331}, "sites": [["Tl", "4c", 0.0666, 0.25, 0.1758], ["Cd", "4c", 0.3333, 0.25, 0.9431], ["Br", "4c", 0.2093, 0.25, 0.7856], ["Br", "4c", 0.3361, 0.25, 0.5067], ["Br", "4c", 0.4744, 0.25, 0.1056]], "relaxed_in": "r²SCAN+rVV10", "starting_structure": "a measured one from the Crystallography Open Database"}, "ground_state": {"method": "r²SCAN+rVV10", "program": "dft", "energy_above_hull_meV_per_atom": 0, "magnetic_order": "none"}, "notes_on_the_results": {"notes": ["The Born charges, as means over directions and each element's atoms, are 2.03 for Tl, 2.56 for Cd and −1.53 for Br. A line's dipole needn't follow from the mean Born charges, since their principal values run from −1.98 to −1.11 for Br."]}, "run_times": {"this_property": ["r²SCAN+rVV10 finite-difference Γ-point phonons with their ground state (20 atoms, 16 k-points): 64 s on 16 vCPUs (AMD EPYC).", "r²SCAN DFPT permittivity and Born charges with their ground state (20 atoms, 16 k-points, further k-points of its own for the field's response): 24 s on 16 vCPUs (AMD EPYC).", "Together these used 23 vCPU-minutes."]}}